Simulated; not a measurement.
{"formula": "RbNa2Au3P2", "space_group": "R-3m", "property": "relaxed structure and formation energy", "method": {"name": "r²SCAN", "program": "dft", "known_error": "On compounds other than oxides and halides in our tests, it missed measured formation enthalpies by 0.06 eV per atom and volumes by 1.6% on average. Its competing phases and elements may have used any of our builds. Put on one zero, their energies agreed within 0.13 meV per atom in nine of ten, but about one magnetic run in fifty ended in another state."}, "notes": ["A learned potential took the relaxation's first steps, and DFT finished it. No distortion of lower symmetry was looked for, except any that an order of spins or orbitals brings, so the crystal may be unstable against one.", "The values with spin–orbit coupling rest on a further run, with no atom moved. All the others leave it out.", "The hull is built from a list of measured and predicted phases of these elements, in the same method. Most of those were relaxed by a learned potential and then loosely by DFT, which in a few left the potential's cell as it was.", "In our tests the cohesive energies of 22 transition metals missed by 0.4 eV per atom on average, and a compound carries its elements' errors in proportion.", "The formation energy is relative to bcc Rb, bcc Na, fcc Au and black P (measured enthalpies usually start from red P or else from white P, which lies higher).", "Our list of phases has no other structure of this formula, so none was compared.", "With spin–orbit coupling a gap in r²SCAN is usually too narrow, so it needn't be nearer the real one than the gap without."], "caution": "Some of these results are doubtful; see the notes after them.", "structure": {"cell": {"a": 5.898, "c": 19.034}, "sites": [["Rb", "3a", 0, 0, 0], ["Na", "6c", 0, 0, 0.4125], ["Au", "9d", 0.5, 0, 0.5], ["P", "6c", 0, 0, 0.2567]], "relaxed_in": "r²SCAN", "before_relaxation": {"source": "a guess, made by putting other elements into another crystal's structure, and relaxing or resizing it with learned potentials", "space_group": "R-3m", "cell": {"a": 5.923, "c": 19.055}, "sites": [["Rb", "3a", 0, 0, 0], ["Na", "6c", 0, 0, 0.4121], ["Au", "9d", 0.5, 0, 0.5], ["P", "6c", 0, 0, 0.2563]]}}, "values": {"formation_energy_eV_per_atom": -0.514, "energy_above_hull_meV_per_atom": 13, "cohesive_energy_eV_per_atom": 3.01, "band_gap_eV": 0.62, "gap_is_direct": false, "least_direct_gap_eV": 0.85, "density_g_per_cm3": 6.81, "volume_Å3_per_atom": 23.89, "magnetic_order": "none", "formation_energy_with_spin_orbit_eV_per_atom": -0.516, "band_gap_with_spin_orbit_eV": 0.47, "least_direct_gap_with_spin_orbit_eV": 0.59, "dimensions_of_bonding": 3, "is_polar": false, "nearest_neighbours_Å": {"Au–P": 2.42, "Na–P": 2.97, "Rb–Au": 3.6}, "neighbours": {"Rb": "6 Au at 3.60 Å, 6 P at 3.70 Å and 6 Na at 3.72 Å", "Na": "4 P (1 at 2.97 and 3 at 3.41 Å), 1 Na at 3.33 Å, 6 Au at 3.39 Å and 3 Rb at 3.72 Å", "Au": "2 P at 2.42 Å (180° apart), 4 Au at 2.95 Å, 4 Na at 3.39 Å and 2 Rb at 3.60 Å", "P": "3 Au at 2.42 Å, 4 Na (1 at 2.97 and 3 at 3.41 Å) and 3 Rb at 3.70 Å"}, "lowest_mixture_of_other_formulas": [{"formula": "Na2AuP", "space_group": "Cmcm", "share_of_atoms": 0.5, "formation_energy_eV_per_atom": -0.573, "structure_is_by_analogy": true}, {"formula": "RbAu2P", "space_group": "Cmcm", "share_of_atoms": 0.5, "formation_energy_eV_per_atom": -0.483, "structure_is_by_analogy": true}], "energy_above_that_mixture_meV_per_atom": 13}, "notes_on_the_results": {"notes": ["With a gap as narrow as this crystal's, r²SCAN can put the wrong valley lowest, as it does in Ge.", "Through its 4 P, Na shares edges with 3 Na, and corners with 6 Na (Na–P–Na 120°). That count leaves out Rb and Au.", "The relaxed crystal is itself among the listed phases, one built by analogy with a form of RbNa₂Cu₃P₂.", "No moments survive from a start with parallel spins.", "The band gap is indirect, from the zone-boundary point k = (0, 0, 1.5) to the zone-boundary point k = (0, 0.5, 1). The least direct gap lies at the zone-boundary point k = (0, 0, 1.5). Here k is in the reciprocal axes of the conventional cell.", "At its size, the gap in r²SCAN is typically 20 to 40% too narrow, by our tests, and can be under half the real one."]}, "run_times": {"relaxation_and_ground_state": ["The learned potential PET-MAD, first guess at the structure, which DFT may not use (8 atoms): 11 s on 4 vCPUs (Intel Xeon).", "r²SCAN single point, 3 runs (8 atoms): from 8 s (108 k-points) to 11 s (200 k-points) on 4 vCPUs (Intel Xeon), summing to 30 s.", "r²SCAN relaxation (8 atoms, 108 k-points, 6 steps): 15 s on 4 vCPUs (Intel Xeon).", "r²SCAN single point with band energies, 2 runs (8 atoms, 128 k-points): 15 s (bands at 33 k-points) and 21 s (bands at 90 k-points) on 4 vCPUs (Intel Xeon).", "r²SCAN+SOC single point with band energies, 2 runs (8 atoms, 108 k-points): 6 s (bands at 9 k-points) and 7 s (with a search for the band edges over many further k-points) on 16 vCPUs.", "Together these used 9.6 vCPU-minutes."]}}